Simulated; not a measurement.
{"formula": "YRuGe2", "space_group": "P2_1/m", "property": "relaxed structure and formation energy", "method": {"name": "r²SCAN", "program": "dft", "known_error": "On alloys and other crystals with few anions or none in our tests, it missed measured formation enthalpies by 0.05 eV per atom and volumes by 1.5% on average. Its competing phases and elements may have used any of our builds. Put on one zero, their energies agreed within 0.13 meV per atom in nine of ten, but about one magnetic run in fifty ended in another state."}, "notes": ["The hull is built from a list of measured and predicted phases of these elements, in the same method. Most of those were relaxed by a learned potential and then loosely by DFT, which in a few left the potential's cell as it was.", "In our tests the cohesive energies of 22 transition metals missed by 0.4 eV per atom on average, and a compound carries its elements' errors in proportion.", "The states at the Fermi level are averaged over about 0.1 eV.", "A label such as Ge1 counts that element's sites, in the structure's order.", "The formation energy is relative to hcp Y (ferromagnetic in r²SCAN, unlike the real metal; the moments lower that metal by about 40 meV per Y atom), hcp Ru and diamond Ge.", "Our list of phases has no other structure of this formula, so none was compared."], "values": {"formation_energy_eV_per_atom": -0.672, "energy_above_hull_meV_per_atom": 55, "cohesive_energy_eV_per_atom": 5.22, "band_gap_eV": 0.0, "states_at_fermi_level_per_eV_per_atom": 0.32, "unenhanced_sommerfeld_coefficient_mJ_per_K2_per_mol_of_atoms": 0.76, "density_g_per_cm3": 7.22, "volume_Å3_per_atom": 19.28, "magnetic_order": "none", "dimensions_of_bonding": 3, "is_polar": false, "nearest_neighbours_Å": {"Ru–Ge": 2.35, "Y–Ge": 2.98}, "neighbours": {"Y": "10 Ge at 2.98 to 3.48 Å and 3 Ru (2 at 3.20 and 1 at 3.31 Å)", "Ru": "5 Ge at 2.35 to 2.46 Å, 3 Y (2 at 3.20 and 1 at 3.31 Å) and 2 Ru at 3.20 Å", "Ge1": "1 Ru at 2.39 Å, 2 Ge at 2.61 Å and 6 Y at 3.15 to 3.39 Å", "Ge2": "4 Ru (1 at 2.35, 2 at 2.45 and 1 at 2.46 Å), 2 Ge at 2.67 Å and 4 Y (1 at 2.98, 2 at 3.22 and 1 at 3.48 Å)"}, "shortest_distances_of_other_pairs_Å": {"Y–Y": 4.0}, "lowest_mixture_of_other_formulas": [{"formula": "Y2Ru3Ge5", "space_group": "Ibam", "share_of_atoms": 0.833, "formation_energy_eV_per_atom": -0.677, "structure_is_from": "the Materials Project"}, {"formula": "YGe", "space_group": "Cmcm", "share_of_atoms": 0.167, "formation_energy_eV_per_atom": -0.977, "structure_is_from": "the Materials Project"}], "energy_above_that_mixture_meV_per_atom": 55}, "structure": {"cell": {"a": 4.431, "b": 4.32, "c": 8.279, "beta": 103.26}, "sites": [["Y", "2e", 0.1151, 0.25, 0.2082], ["Ru", "2e", 0.3855, 0.25, 0.6155], ["Ge", "2e", 0.4474, 0.25, 0.91], ["Ge", "2e", 0.8217, 0.25, 0.4981]], "relaxed_in": "r²SCAN", "before_relaxation": {"source": "a calculated one from the Alexandria database", "space_group": "P2_1/m", "cell": {"a": 4.456, "b": 4.375, "c": 8.328, "beta": 103.9}, "sites": [["Y", "2e", 0.1147, 0.25, 0.2083], ["Ru", "2e", 0.388, 0.25, 0.616], ["Ge", "2e", 0.4536, 0.25, 0.9118], ["Ge", "2e", 0.8209, 0.25, 0.4964]]}}, "notes_on_the_results": {"notes": ["DFT reaches this structure both by itself and after a learned potential has taken the relaxation's first steps. No distortion of lower symmetry was looked for, except any that an order of spins or orbitals brings, so the crystal may be unstable against one.", "No lower state came from starting with parallel or opposed spins."]}, "run_times": {"relaxation_and_ground_state": ["The learned potential PET-MAD, first guess at the structure, which DFT may not use (8 atoms): 13 s on 4 vCPUs (Intel Xeon).", "r²SCAN single point, 10 runs (8 atoms): from 15 s (60 k-points, spin-polarised) to 52 s (216 k-points, spin-polarised, light settings) on 4 vCPUs (Intel Xeon), summing to 4.8 min.", "r²SCAN single point, 5 runs: from 10 s (8 atoms, 594 k-points) to 14 s (16 atoms, 112 k-points, spin-polarised, light settings) on 16 vCPUs (AMD EPYC), summing to 60 s.", "r²SCAN relaxation (8 atoms, 240 k-points, 9 steps): 14 s on 16 vCPUs (AMD EPYC).", "r²SCAN relaxation (8 atoms, 90 k-points, 6 steps): 36 s on 4 vCPUs (Intel Xeon).", "r²SCAN single point with band energies (8 atoms, 320 k-points, bands at 416 k-points): 12 s on 16 vCPUs (AMD EPYC).", "Together these used 45 vCPU-minutes."]}}